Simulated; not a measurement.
{"material": "R-3m Bi₃Se₄(0001) on Fm-3m TaN(100)", "family": "joints between two conductors", "design": {"substrate": "TaN Fm-3m", "film": "Bi3Se4", "fit": 1}, "method": "One abrupt interface between two stoichiometric slabs in vacuum, at 0 K, with the film strained to the substrate. Indices are on the axes of each space group's standard setting. Each crystal was relaxed beforehand in r²SCAN+rVV10 in VASP. The learned potential PET-MAD ranked its faces and endings, and with D3 chose the arrangement, and but for magnetic metals and some other magnets set the film's thinning and inner displacements and each slab's far face, which DFT holds as they are. r²SCAN+rVV10 in our DFT code (PAW, 480 eV, dipole correction) relaxed up to 6 Å on each side of the interface, and the same atoms of each slab alone, for up to three pairs of endings. The values are those of the pair with the highest work of separation less the cost of its two cuts, which is the potential's less what the bare slabs gain in DFT.", "check_against_measurements": {"summary": "The works were compared with published values for 30 pairs. The 6 pairs of solid elements, whose values rest on estimated surface energies, were 0.27 J/m² off (root mean square), but the 24 of a metal on a carbide, nitride or boride, mostly measured as liquid drops and then raised by 28% (the median by which the solid metals' calculated surface energies exceed their liquids' measured surface tensions), were 1.3 J/m² too high on average, and their differences hardly beat predicting none (1.15 against 1.26 J/m²). The work functions of 41 faces, nearly all of elements, were 0.31 eV off, and 0.11 eV too low on average. Works between other compounds, and the distance, are unchecked. About a fifth of the library was added after this comparison: most of its magnets, ordered alloys and semimetals, every crystal of over 24 atoms, and those with Pr, Nd or a noble gas.", "properties": {"work of separation": {"bar": "missed, with an error in a change of 1.18 J/m², against a bar of 0.45 and 1.44 for predicting no change", "least_change_taken_as_resolved": "1.45 J/m²"}, "contact potential": {"bar": "missed, with an error in a change of 0.41 eV, against a bar of 0.30 and 0.82 for predicting no change", "least_change_taken_as_resolved": "0.45 eV"}}}, "warnings": ["Nothing tests how far the two crystals would react in time, or whether this interface could be grown. Other faces, endings or oxygen contents can give very different values."], "caution": "Some of these results are doubtful; see the notes after them.", "substrate": {"formula": "TaN", "space_group": "Fm-3m", "lattice_lengths_A": [4.389, 4.389, 4.389], "face": "(100)", "cells_in_the_ending": 1, "outer_planes_before_relaxing": "TaN, TaN at 2.2 Å", "on_the_relaxed_bare_face": "each element's outermost atom lies at a depth of 0.0 Å for N and 0.4 Å for Ta", "bare_work_function_eV": 3.11}, "film": {"formula": "Bi3Se4", "space_group": "R-3m", "lattice_lengths_A": [4.327, 4.327, 37.874], "face": "(0001)", "cells_in_the_ending": 1, "outer_planes_before_relaxing": "Se, Bi at 1.4 Å", "on_the_relaxed_bare_face": "each element's outermost atom lies at a depth of 0.0 Å for Se and 1.4 Å for Bi", "note": "The lattice lengths are the unstrained crystal's, and the bare levels the strained film's.", "bare_work_function_eV": 4.7}, "fit": "3 cells of Bi₃Se₄(0001) on 5 of TaN(100), with [1-210] along [001], in 48.1 Å² and 81 atoms; the film is strained by +1.4% and −2.4% in the plane and +0.9% along its normal", "values": {"work_of_separation_J_per_m2": 1.81, "shortest_distance_across_A": 2.65, "contact_potential_eV": 1.59}, "standard_errors": {}, "definitions": {"work_of_separation_J_per_m2": "The energy to part the interface into two relaxed slabs, with the film still strained.", "shortest_distance_across_A": "The shortest distance between an atom of the substrate and one of the film.", "contact_potential_eV": "The film's work function less the substrate's, on the bare faces that join."}, "search": ["the learned potential PET-MAD, with D3's dispersion, relaxed 32 placings, and has a work of separation of 1.81 J/m² for this one", "TaN ends, before relaxing and in one cell of its face, in TaN, TaN at 2.2 Å", "Bi₃Se₄ ends, before relaxing and in one cell of its face, in Se, Bi at 1.4 Å"], "other_endings": [], "bonding": "shortest distance across 2.65 Å (Se–Ta, the film's atom first); contacts within 1.17 times their covalent radii and 0.7 Å of both atoms' shortest: Se–Ta 6.2 per nm² at 2.65–2.76 Å, Bi–Ta 4.2 per nm² at 2.96–3.02 Å", "structure": {"cell_A": [[3.103, 3.103, 0.0], [-9.309, 6.206, 0.0], [0.0, 0.0, 38.4]], "symbols": "Ta N Ta N Ta N Ta N Ta N Ta N Ta N Ta N Ta N Ta N Ta N Ta N Ta N Ta N Ta N Ta N Ta N Ta N Ta N Ta N Ta N Ta N Ta N Ta N Ta N Ta N Ta N Ta N Ta N Ta N Se Bi Se Bi Se Bi Se Se Bi Se Bi Se Bi Se Se Bi Se Bi Se Bi Se", "substrate_atoms": 60, "positions_from_the_learned_potential_A": [[-4.93, 7.65, 7.39], [-6.48, 6.11, 7.03], [-6.44, 6.13, 9.32], [-4.89, 7.68, 9.57], [-4.95, 7.67, 11.78], [-6.51, 6.11, 11.57], [-6.36, 6.21, 13.78], [-4.78, 7.77, 14.03], [-4.81, 7.75, 16.25], [-6.35, 6.22, 15.99], [-6.47, 6.11, 18.3], [-4.9, 7.63, 18.44], [-1.83, 4.55, 7.39], [-3.38, 3.0, 7.03], [-3.34, 3.02, 9.32], [-1.79, 4.58, 9.57], [-1.84, 4.57, 11.78], [-3.4, 3.01, 11.57], [-3.25, 3.08, 13.78], [-1.7, 4.67, 14.02], [-1.72, 4.63, 16.23], [-3.26, 3.1, 15.99], [-3.34, 2.98, 18.27], [-1.82, 4.55, 18.42], [-4.93, 4.55, 7.39], [-3.38, 6.11, 7.03], [-3.34, 6.13, 9.32], [-4.89, 4.58, 9.57], [-4.95, 4.57, 11.78], [-3.4, 6.11, 11.57], [-3.41, 6.06, 13.78], [-4.96, 4.49, 14.02], [-4.96, 4.51, 16.22], [-3.42, 6.05, 16.0], [-3.34, 6.12, 18.31], [-4.89, 4.57, 18.4], [1.27, 1.45, 7.39], [2.83, 3.0, 7.03], [2.87, 3.02, 9.32], [1.31, 1.48, 9.57], [1.26, 1.46, 11.78], [2.8, 3.01, 11.57], [2.86, 2.98, 13.78], [1.28, 1.45, 14.05], [1.29, 1.44, 16.28], [2.84, 3.0, 16.02], [2.88, 2.97, 18.33], [1.29, 1.46, 18.5], [-1.83, 1.45, 7.39], [-0.28, 3.0, 7.03], [-0.24, 3.02, 9.32], [-1.79, 1.48, 9.57], [-1.84, 1.46, 11.78], [-0.3, 3.01, 11.57], [-0.32, 2.95, 13.78], [-1.86, 1.36, 14.05], [-1.87, 1.41, 16.27], [-0.31, 2.94, 16.03], [-0.27, 3.01, 18.34], [-1.78, 1.43, 18.48], [-5.04, 4.7, 31.37], [-4.34, 7.1, 29.96], [-6.72, 6.37, 27.97], [-5.99, 8.76, 26.32], [-4.27, 7.03, 24.83], [-6.43, 6.06, 21.29], [-6.17, 8.91, 20.99], [-0.9, 3.67, 31.37], [-3.3, 2.96, 29.96], [-2.58, 5.34, 27.97], [-4.96, 4.62, 26.32], [-3.21, 2.87, 24.84], [-3.55, 3.19, 21.2], [-3.35, 6.11, 20.95], [-6.08, 8.84, 31.37], [0.84, 1.93, 29.96], [-1.54, 1.2, 27.97], [-0.82, 3.58, 26.32], [0.91, 1.85, 24.65], [-1.47, 1.12, 22.77], [-0.48, 3.24, 21.01]], "relaxed_positions_A": [[-4.93, 7.65, 7.39], [-6.48, 6.11, 7.03], [-6.44, 6.13, 9.32], [-4.89, 7.68, 9.57], [-4.95, 7.67, 11.78], [-6.51, 6.11, 11.57], [-6.23, 6.34, 13.76], [-4.63, 7.82, 13.99], [-4.63, 7.76, 16.2], [-6.24, 6.26, 16.02], [-6.29, 6.32, 18.29], [-4.72, 7.85, 18.36], [-1.83, 4.55, 7.39], [-3.38, 3.0, 7.03], [-3.34, 3.02, 9.32], [-1.79, 4.58, 9.57], [-1.84, 4.57, 11.78], [-3.4, 3.01, 11.57], [-3.09, 3.2, 13.75], [-1.5, 4.7, 14.01], [-1.65, 4.81, 16.2], [-3.13, 3.17, 16.02], [-3.1, 3.12, 18.28], [-1.55, 4.68, 18.34], [-4.93, 4.55, 7.39], [-3.38, 6.11, 7.03], [-3.34, 6.13, 9.32], [-4.89, 4.58, 9.57], [-4.95, 4.57, 11.78], [-3.4, 6.11, 11.57], [-3.1, 6.19, 13.78], [-4.73, 4.71, 13.97], [-4.84, 4.55, 16.18], [-3.31, 6.11, 15.95], [-3.12, 6.31, 18.23], [-4.66, 4.76, 18.3], [1.27, 1.45, 7.39], [2.83, 3.0, 7.03], [2.87, 3.02, 9.32], [1.31, 1.48, 9.57], [1.26, 1.46, 11.78], [2.8, 3.01, 11.57], [3.12, 3.17, 13.76], [1.54, 1.64, 14.07], [1.45, 1.58, 16.31], [3.07, 3.09, 16.04], [3.05, 3.24, 18.31], [1.55, 1.64, 18.57], [-1.83, 1.45, 7.39], [-0.28, 3.0, 7.03], [-0.24, 3.02, 9.32], [-1.79, 1.48, 9.57], [-1.84, 1.46, 11.78], [-0.3, 3.01, 11.57], [0.01, 3.15, 13.76], [-1.57, 1.61, 14.04], [-1.62, 1.55, 16.29], [-0.1, 3.16, 16.07], [0.05, 3.12, 18.34], [-1.57, 1.64, 18.54], [-4.78, 4.85, 31.33], [-4.08, 7.25, 29.92], [-6.45, 6.52, 27.93], [-5.73, 8.91, 26.28], [-4.02, 7.19, 24.78], [-6.17, 6.26, 21.31], [-5.92, 9.11, 21.0], [-0.64, 3.82, 31.33], [-3.04, 3.12, 29.92], [-2.32, 5.49, 27.93], [-4.7, 4.77, 26.28], [-2.97, 3.03, 24.78], [-3.33, 3.43, 21.21], [-3.13, 6.34, 20.89], [-5.82, 8.99, 31.33], [1.1, 2.08, 29.92], [-1.28, 1.35, 27.93], [-0.56, 3.74, 26.28], [1.17, 2.0, 24.64], [-1.23, 1.32, 22.72], [-0.27, 3.45, 21.06]], "largest_force_eV_per_A": 0.051}, "notes_on_the_results": {"warnings": ["The joined cell has rearranged, moving an atom of Bi in Bi₃Se₄ by 2.7 Å, and another search could end elsewhere."]}, "run_times": ["structure search with the learned potential PET-MAD and D3 (81 atoms): 177 s on 16 vCPUs (AMD EPYC).", "r²SCAN+rVV10 relaxation of a slab in our DFT code, 5 runs (21 to 81 atoms): 45 to 635 s each on 16 vCPUs (AMD EPYC, Intel Xeon).", "r²SCAN+rVV10 single point of a slab in our DFT code, 3 runs (21 to 81 atoms): 25 to 151 s each on 16 vCPUs (AMD EPYC)."]}